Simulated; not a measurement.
{"formula": "Na6O(AsO4)I", "space_group": "F-43m", "property": "effective masses", "method": {"name": "r²SCAN without spin–orbit coupling or phonons, as the bare bands' conductivity masses, averaged over each edge's carriers at 300 K", "program": "The DFT code and BoltzTraP2 26.3.1", "known_error": "We have no test on bands as narrow as its holes', whose masses depend strongly on the functional, and whose real carriers often hop as small polarons, while in our tests the electrons' masses of 12 semiconductors were 8% off HSE06's."}, "notes": ["The distance to the next band is the least at one k-point, among the states within 0.1 eV of the edge.", "Spin–orbit coupling on its heavy atoms can change the masses markedly.", "Values are capped at 50 mₑ. A heavier mass is only rough, and the interpolation's noise can make it far too light.", "The remaining notes are on the crystal's structure and ground state.", "The gap in r²SCAN is typically 20 to 30% too narrow, by our tests."], "structure": {"cell": {"a": 9.616}, "sites": [["Na", "24f", 0.2344, 0, 0], ["As", "4c", 0.25, 0.25, 0.25], ["O", "4a", 0, 0, 0], ["O", "16e", 0.3521, 0.3521, 0.3521], ["I", "4d", 0.75, 0.75, 0.75]], "relaxed_in": "r²SCAN", "starting_structure": "a calculated one, made by putting other elements into a structure from the Materials Project or the Crystallography Open Database and relaxing it with the learned potential PET-OMat"}, "values": {"electron_mass_mₑ": 0.4, "electron_density_of_states_mass_mₑ": 0.4, "effective_density_of_conduction_states_at_300_K_per_cm3": 6.3e+18, "conduction_bottom_at": "Γ", "distance_to_the_next_conduction_band_eV": 2.82, "hole_mass_mₑ": "over 50", "hole_density_of_states_mass_mₑ": 46, "effective_density_of_valence_states_at_300_K_per_cm3": 7.8e+21, "valence_top_at": "W", "distance_to_the_next_valence_band_eV": 0.0}, "ground_state": {"method": "r²SCAN", "program": "dft", "energy_above_hull_meV_per_atom": 0, "magnetic_order": "none"}, "notes_on_the_results": {"notes": ["Holes, whose edge lies at W: 77 mₑ in all directions. Their density-of-states mass, with all bands and valleys, is 45.8 mₑ. At the edge's own wavevector, the next band lies 0.05 eV lower. Among the states within 0.1 eV of the edge, that vertical distance falls to zero."]}, "run_times": {"this_property": ["r²SCAN single point with band energies, 4 runs (13 atoms, 4×4×4 k-mesh): from 8 s (bands at 10 k-points) to 21 s (bands at 24 k-points) on 4 vCPUs (Intel Xeon), summing to 53 s.", "r²SCAN single point with band energies, 2 runs (13 atoms, 4×4×4 k-mesh, bands at 320 k-points): 20 to 36 s each on 16 vCPUs (Intel Xeon).", "BoltzTraP2, band interpolation and Boltzmann transport (13 atoms, 4 bands, 70 irreducible k-points): 5 s on 4 vCPUs (Intel Xeon).", "Together these used 19 vCPU-minutes."]}}